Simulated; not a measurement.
{"formula": "ZnP2O6", "space_group": "C2/c", "property": "lattice thermal conductivity", "of": {"temperature_K": 300}, "method": {"name": "the phonons' Boltzmann equation with three-phonon, four-phonon and isotope scattering, and wave-like tunnelling between branches, on forces from r²SCAN", "program": "The DFT code, phono3py 4.13 and FourPhonon 1.3, with our own scripts for the force constants", "known_error": "In our test of r²SCAN near 300 K on 44 crystals that are bonded in three dimensions, it lay typically 13% above single crystals' measured values and 50% above polycrystals', and one in ten was off by a factor of 2."}, "notes": ["The conductivity is a mean over directions, for the perfect lattice as it is at 0 K, whether or not that survives to this temperature.", "The force constants were fitted to the forces in 78 randomly displaced supercells, with Born charges found by perturbation theory with r²SCAN.", "The strongest bonds set the cubic forces' share, which says little of a loosely held atom.", "The carriers' medians are weighted by the heat that each mode carries, and that of the free path needn't be the product of the other two. These medians follow whichever modes still carry the heat, so more scattering can raise them.", "The carriers' speed along a direction is only its part that way, and the figures that name no direction are of the mean.", "Branches are counted from the lowest at each wavevector.", "The phonons' mesh has 450 wavevectors, and a listed mode's share of the heat is that of all its equivalent wavevectors together. The modes nearest Γ also stand for the longer waves that the mesh misses, so their shares, and those of the lowest frequencies, depend on the mesh.", "Tunnelling between branches is in the conductivity, and is left out of the shares of the heat and of the medians.", "The grains' walls are taken to scatter every phonon. The values by axis within one grain have the bulk crystal's tunnelling.", "An element's sites are numbered in the order in which the structure lists them.", "Wavevectors q are in the reciprocal axes of the conventional cell.", "The remaining notes are on the crystal's structure and ground state.", "The gap in r²SCAN is typically 20 to 30% too narrow, by our tests."], "structure": {"cell": {"a": 9.752, "b": 8.874, "c": 4.982, "beta": 108.44}, "sites": [["Zn", "4e", 0, 0.117, 0.25], ["P", "8f", 0.2132, 0.4101, 0.241], ["O", "8f", 0.125, 0.0734, 0.6578], ["O", "8f", 0.148, 0.494, 0.4584], ["O", "8f", 0.1495, 0.2571, 0.191]], "relaxed_in": "r²SCAN", "starting_structure": "a measured one from the Crystallography Open Database"}, "values": {"conductivity_W_per_m_K": 4.2, "conductivity_by_axis_W_per_m_K": {"a": 2.8, "b": 2.5, "c": 7.8}, "principal_conductivities_W_per_m_K": [2.4, 2.5, 7.8], "isotopically_pure_conductivity_W_per_m_K": 4.2, "conductivity_in_100_nm_grains_W_per_m_K": 3.5, "conductivity_by_axis_within_one_100_nm_grain_W_per_m_K": {"a": 2.1, "b": 2.0, "c": 6.8}, "frequency_below_which_heat_is_carried_in_100_nm_grains_cm-1": {"50%": 117, "90%": 517}, "percent_of_heat_by_the_lowest_three_branches_in_100_nm_grains": 45, "lattice_thermal_diffusivity_mm2_per_s": 1.8, "isochoric_heat_capacity_MJ_per_m3_K": 2.32, "heat_carriers": {"median_free_path_nm": 8.0, "median_speed_km_per_s": 3.2, "median_lifetime_ps": 2.6, "percent_of_heat_capacity_that_carries_half_the_heat": 2.7}, "heat_carriers_along_the_best_direction": {"median_speed_km_per_s": 3.0, "median_lifetime_ps": 1.6, "percent_of_heat_capacity_that_carries_half_the_heat": 3.3}, "heat_carriers_along_the_worst_direction": {"median_speed_km_per_s": 2.1, "median_lifetime_ps": 8.3, "percent_of_heat_capacity_that_carries_half_the_heat": 0.26}, "frequency_below_which_heat_is_carried_cm-1": {"50%": 88, "90%": 475}, "percent_of_heat_by_frequency_cm-1": {"0 to 100": 53, "100 to 200": 20, "200 to 300": 9, "300 to 400": 5, "400 to 500": 4, "500 to 600": 3, "600 to 700": 0, "700 to 800": 1, "over 800": 4}, "percent_of_heat_by_branch": {"1": 18, "2": 20, "3": 16, "4": 2, "5": 3, "6": 2, "7 to 54": 40}, "modes_that_carry_the_most_heat": [{"branch": 1, "at": "q = (0, 0, 1/9)", "equivalent_wavevectors": 2, "frequency_cm-1": 28, "speed_km_per_s": 4.0, "lifetime_ps": 46, "percent_of_heat": 3.4}, {"branch": 3, "at": "q = (0, 1/5, 1/9)", "equivalent_wavevectors": 4, "frequency_cm-1": 70, "speed_km_per_s": 5.6, "lifetime_ps": 9.8, "percent_of_heat": 2.3}, {"branch": 2, "at": "q = (0, 0, 1/9)", "equivalent_wavevectors": 2, "frequency_cm-1": 28, "speed_km_per_s": 3.5, "lifetime_ps": 38, "percent_of_heat": 2.1}, {"branch": 3, "at": "q = (1/5, 0, 0)", "equivalent_wavevectors": 2, "frequency_cm-1": 46, "speed_km_per_s": 6.0, "lifetime_ps": 14, "percent_of_heat": 2.0}, {"branch": 3, "at": "q = (0, 0, 1/9)", "equivalent_wavevectors": 2, "frequency_cm-1": 54, "speed_km_per_s": 5.5, "lifetime_ps": 14, "percent_of_heat": 1.9}, {"branch": 1, "at": "q = (1/5, 1/5, 0)", "equivalent_wavevectors": 4, "frequency_cm-1": 35, "speed_km_per_s": 3.3, "lifetime_ps": 21, "percent_of_heat": 1.7}, {"branch": 2, "at": "q = (1/5, 1/5, 0)", "equivalent_wavevectors": 4, "frequency_cm-1": 37, "speed_km_per_s": 3.4, "lifetime_ps": 19, "percent_of_heat": 1.6}, {"branch": 3, "at": "q = (0, 1/5, 0)", "equivalent_wavevectors": 2, "frequency_cm-1": 41, "speed_km_per_s": 5.2, "lifetime_ps": 13, "percent_of_heat": 1.5}], "heat_capacity_weighted_anharmonic_linewidth_percent_of_frequency": 2.4, "cubic_forces_at_classical_thermal_displacements_percent_of_harmonic": 14, "four_phonon_percent_of_heat_carrying_phonons_scattering": 15, "tunnelling_percent_of_conductivity": 9}, "ground_state": {"method": "r²SCAN", "program": "dft", "energy_above_hull_meV_per_atom": 0, "magnetic_order": "none"}, "notes_on_the_results": {"notes": ["The direction of the lowest principal value lies 3° from the normal to b and c.", "The conductivity would be 19% higher without four-phonon scattering, and 1% lower in the relaxation-time approximation.", "Our own correction for the longest sound waves, which phono3py's mesh samples poorly, gives 10% of the conductivity.", "Tunnelling isn't calculated again for the mean values without four-phonon scattering, with one isotope of each element and in grains, but is held at 0.40 W/(m K).", "By the fitted force constants, the lowest optical mode at Γ is 95 cm⁻¹, with 80% of its kinetic energy on O (69% on O2) and 19% on P; and the lowest mode of the waves that double the cell, at the zone-boundary point q = (1, 0, 0), is 55 cm⁻¹, moving the atoms mostly along b, with 64% of its kinetic energy on O (31% on O3 and 25% on O2) and 34% on P.", "A separate calculation of its harmonic spectrum, by frozen waves, found no imaginary mode at its own wavevectors."]}, "run_times": {"this_property": ["Drawing of randomly displaced supercells: 3 s on 4 vCPUs (AMD EPYC).", "r²SCAN single point, 52 runs: from 9 s (72 atoms, 6 k-points) to 19 s (90 atoms, 2×2×2 k-mesh) on 16 vCPUs (AMD EPYC), summing to 11 min.", "r²SCAN single point, 30 runs: from 15 s (90 atoms, 2 k-points) to 26 s (54 atoms, 2×2×2 k-mesh) on 4 vCPUs (AMD EPYC), summing to 9.3 min.", "r²SCAN DFPT permittivity and Born charges with their ground state (18 atoms, 48 k-points, further k-points of its own for the field's response): 13 s on 16 vCPUs (AMD EPYC).", "phono3py and FourPhonon, phonon Boltzmann transport with three-phonon scattering and randomly sampled four-phonon processes, after a fit of force constants to given forces (18 atoms, 450 three-phonon q-points): 6.3 min on 16 vCPUs (AMD EPYC).", "Together these used 5.2 vCPU-hours."]}}